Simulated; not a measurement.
{"formula": "CaSbO2Br", "space_group": "P2_1/m", "property": "spin–orbit splittings at the band edges", "method": {"name": "r²SCAN with spin–orbit coupling", "program": "dft", "known_error": "In our tests on 11 semiconductors with no atom heavier than tellurium, r²SCAN's split-off energies were typically 5% under the measured ones (in Carrier and Wei, arXiv:cond-mat/0403409), while its gaps are usually too narrow, and its spin splittings have had only one test against measurement (Sakano et al., arXiv:1205.3005)."}, "notes": ["The bands, and so the gap, were made self-consistent with spin–orbit coupling, with no atom moved.", "The crystal has an inversion, which with time reversal keeps every level twofold, so no band's spins are split.", "Coordinates of k are in the reciprocal axes of the conventional cell.", "The remaining notes are on the crystal's structure and ground state.", "The gap in r²SCAN is typically 20 to 30% too narrow, by our tests."], "structure": {"cell": {"a": 6.775, "b": 4.053, "c": 7.637, "beta": 104.5}, "sites": [["Ca", "2e", 0.1733, 0.25, 0.4249], ["Sb", "2e", 0.1553, 0.25, 0.9077], ["O", "2e", 0.9698, 0.25, 0.0895], ["O", "2e", 0.9902, 0.25, 0.6554], ["Br", "2e", 0.5645, 0.25, 0.3152]], "relaxed_in": "r²SCAN", "starting_structure": "a calculated one, made by putting other elements into a structure from the Materials Project or the Crystallography Open Database and relaxing it with the learned potential PET-OMat"}, "values": {"r²SCAN_gap_without_the_coupling_eV": 3.58, "r²SCAN_gap_with_the_coupling_eV": 3.54, "valence_top_at": "near k = (0.29, 0, 0.31)", "conduction_bottom_at": "near k = (0.5, 0.38, −0.5)", "valence_spin_splitting_meV": 0, "valence_spin_splitting_coefficient_α_eV_Å": 0, "conduction_spin_splitting_meV": 0, "conduction_spin_splitting_coefficient_α_eV_Å": 0}, "ground_state": {"method": "r²SCAN", "program": "dft", "energy_above_hull_meV_per_atom": 0, "magnetic_order": "none"}, "notes_on_the_results": {"notes": ["Without the coupling, neither edge is a threefold level that lies clear of the other bands, so no split-off energy is given."]}, "run_times": {"this_property": ["r²SCAN+SOC single point with band energies (10 atoms, 48 k-points, with a search for the band edges over many further k-points): 7 s on 16 vCPUs (AMD EPYC)."]}}